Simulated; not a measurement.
{"formula": "CaGa3Ge", "space_group": "Cm", "property": "plasma frequency and Fermi velocity", "method": {"name": "r²SCAN", "program": "The DFT code and BoltzTraP2 26.3.1", "known_error": "In our tests on 28 metals, its plasma frequencies missed the measured ones by 13% in the median and were mostly too high, most of all in the magnets Fe and FeSn, at 1.7 and 2.6 times the measured."}, "notes": ["BoltzTraP2 interpolated the bands from 1507 irreducible k-points. The sums over the Fermi surface are at 300 K, without spin–orbit coupling. The plasma frequency is Drude's, unscreened. All electrons are taken to have one mean free path λ, which isn't calculated. Correlations that make electrons heavier are left out."], "structure": {"cell": {"a": 6.39, "b": 5.8, "c": 5.879, "beta": 107.99}, "sites": [["Ca", "2a", 0, 0, 0], ["Ga", "2a", 0.4005, 0, 0.7735], ["Ga", "4b", 0.0216, 0.22, 0.5077], ["Ge", "2a", 0.6072, 0, 0.2167]], "relaxed_in": "r²SCAN", "starting_structure": "a calculated one from the Alexandria database"}, "values": {"plasma_frequency_eV": 4.65, "rms_fermi_velocity_1e5_m_per_s": 8.85, "resistivity_times_mean_free_path_1e-16_ohm_m2": 21.5, "lowest_plasma_frequency_eV": 3.05, "highest_plasma_frequency_eV": 6.55, "resistivity_times_mean_free_path_along_best_axis_1e-16_ohm_m2": 11.9, "resistivity_times_mean_free_path_along_worst_axis_1e-16_ohm_m2": 42.4}, "ground_state": {"method": "r²SCAN", "program": "dft", "energy_above_hull_meV_per_atom": 84, "magnetic_order": "none"}, "notes_on_the_results": {"notes": ["The plasma frequency is 6.55 eV at 2° from [101], 3.55 along b and 3.05 at 7° from [10−1], with a root mean square of 4.65. On their own k-mesh, these sums have 0.22 states per eV and atom at the Fermi level.", "The resistivity times λ is 11.9 × 10⁻¹⁶ Ω m² at 2° from [101], 31.1 along b and 42.4 at 7° from [10−1], with a harmonic mean of 21.5."]}, "run_times": {"this_property": ["r²SCAN single point with band energies (5 atoms, 484 k-points, bands at 222 k-points): 28 s on 4 vCPUs (AMD EPYC).", "r²SCAN single point with band energies, 4 runs (5 atoms, 484 k-points): from 11 s (bands at 320 k-points) to 20 s (bands at 1,507 k-points) on 16 vCPUs (AMD EPYC), summing to 55 s.", "BoltzTraP2, band interpolation and Boltzmann transport, 3 runs (5 atoms, 3 bands): from 7 s (222 irreducible k-points) to 11 s (1,507 irreducible k-points) on 4 vCPUs (AMD EPYC), summing to 25 s.", "Together these used 18 vCPU-minutes."]}}